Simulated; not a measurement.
{"formula": "CrCo2Pt9", "space_group": "P4/mmm", "property": "magnetic ground state among collinear orders", "method": {"name": "r²SCAN", "program": "dft", "known_error": "On metals of V to Ni other than oxides and halides in our tests, it told rightly whether a magnet has a net moment or is an antiferromagnet in 82 of 96, made strong magnets' net moments 14% too large on average, and gave moments to 13 of 22 that have no magnetic order. Its competing phases and elements may have used any of our builds. Put on one zero, their energies agreed within 0.13 meV per atom in nine of ten, but about one magnetic run in fifty ended in another state."}, "notes": ["The moments are spins alone, and a site's is that within a sphere whose radius is about 0.4 of its atom's shortest bond.", "A label such as Pt1 counts that element's sites, in the structure's order.", "The values with spin–orbit coupling rest on a further run, with no atom moved and the spins started along c. All the others leave it out.", "r²SCAN puts the magnetic metals Cr, Fe and Co too low in energy beside many of their compounds, so one that has been made can seem unstable, most of all where that element is among its competing phases.", "Plain r²SCAN's moments in the antiferromagnetic metals that we tested were about right where the measured ones are large, but 1 to 2 μB too high where those are about 2 μB or less. Plain r²SCAN also gives moments, small or large, to many metals that have no magnetic order."], "caution": "Some of these results are doubtful; see the notes after them.", "values": {"magnetic_order": "antiferromagnetic", "kind_of_order_is_decided_in_this_method": true, "net_moment_μB_per_formula_unit": 0.0, "site_moments_μB": {"Cr": [3.18, -3.18], "Co": [2.32, -2.32], "Pt1": [0.17, -0.17], "Pt3": [0.16, -0.16], "Pt4": [0.19, -0.19]}, "with_spin_orbit": {"sizes_of_spin_moments_μB": {"Cr": 3.16, "Co": 2.3, "Pt": {"from": 0.0, "to": 0.17}}}, "without_it_on_the_same_k_points": {"sizes_of_spin_moments_μB": {"Cr": 3.18, "Co": 2.32, "Pt": {"from": 0.0, "to": 0.19}}}, "list_of_orders": [{"order": "the ground state's order (spins opposed in all of the Co–Co pairs at 3.84 Å, none of the Cr–Cr pairs at 3.88 Å, none of the Co–Co pairs at 3.88 Å and all of the Co–Cr pairs at 3.90 Å)", "energy_meV_per_magnetic_atom": -12.4}, {"order": "spins opposed in all of the Co–Co pairs at 3.84 Å, all of the Cr–Cr pairs at 3.88 Å, all of the Co–Co pairs at 3.88 Å and none of the Co–Cr pairs at 3.90 Å", "energy_meV_per_magnetic_atom": -1.4}, {"order": "parallel spins", "energy_meV_per_magnetic_atom": 0}, {"order": "Co opposed to Cr (spins opposed in none of the Co–Co pairs at 3.84 Å, none of the Cr–Cr pairs at 3.88 Å, none of the Co–Co pairs at 3.88 Å and all of the Co–Cr pairs at 3.90 Å)", "energy_meV_per_magnetic_atom": 2.6}]}, "structure": {"cell": {"a": 3.881, "c": 11.627}, "sites": [["Cr", "1a", 0, 0, 0], ["Co", "2g", 0, 0, 0.3344], ["Pt", "1c", 0.5, 0.5, 0], ["Pt", "2e", 0, 0.5, 0.5], ["Pt", "2h", 0.5, 0.5, 0.3347], ["Pt", "4i", 0, 0.5, 0.169]], "relaxed_in": "r²SCAN", "starting_structure": "a calculated one from the Alexandria database"}, "ground_state": {"method": "r²SCAN", "program": "dft", "energy_above_hull_meV_per_atom": 3}, "notes_on_the_results": {"notes": ["By their coarse meshes of k-points, the list's energies can be several meV off.", "Spins are opposed in all of the Co–Co pairs at 3.85 Å and in none at 3.88 Å. The spins form alternating (001) layers, 3.9 Å apart.", "This is the lowest state found from 13 collinear starts. The list's distances and energies, per Cr or Co atom, are from rougher runs with fewer k-points, on the structure relaxed from parallel spins. With the two compared states relaxed and with the full k-points, this state lies 14.2 meV per Cr or Co atom below parallel spins. The list leaves out further states, from +1.1 up."]}}